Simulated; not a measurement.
{"formula": "NaBa4Sb3O12", "space_group": "Im-3m", "property": "point defect", "of": {"defect": "La on Ba's site"}, "method": {"name": "HSE06 supercell at one k-point, with the atoms held where r²SCAN left them after a search in PBEsol, and corrected for its size", "program": "VASP 6.6.1, with our DFT code for the band gap and the permittivities, and pydefect 0.10.1 for the correction"}, "notes": ["Charges from +1 to −1 were calculated, in a supercell of 80 atoms whose images lie 11.7 Å apart. There, at one mean-value k-point, away from Γ, VASP relaxed ten defect structures with PBEsol, and then, with r²SCAN, the best at each charge that the defect held. A relaxation stops, often at its first step in the second functional, once it is predicted to gain under 4 meV more in the first or 8 meV in the second, and that gain is counted. One that runs out of steps may have up to 50 meV left. The size correction (after Kumagai and Oba) uses a static permittivity of 23.", "Only the nearest neighbours are listed, so longer bonds may be left out.", "The remaining notes are on the crystal's structure and ground state.", "The gap in r²SCAN is typically 20 to 30% too narrow, by our tests."], "caution": "Some of these results are doubtful; see the notes after them.", "structure": {"cell": {"a": 8.3}, "sites": [["Na", "2a", 0, 0, 0], ["Ba", "8c", 0.25, 0.25, 0.25], ["Sb", "6b", 0, 0.5, 0.5], ["O", "12d", 0.25, 0, 0.5], ["O", "12e", 0.2724, 0, 0]], "relaxed_in": "r²SCAN", "starting_structure": "a measured one from the Crystallography Open Database"}, "values": {"host_band_gap_eV": 3.58, "stable_charges": [1, 0], "further_charges_may_be_stable": true, "transition_levels": [{"charges": "+1/0", "above_valence_band_eV": 3.58, "below_conduction_band_eV": 0.0, "kind": "shallow donor"}]}, "ground_state": {"method": "r²SCAN", "program": "our DFT code", "energy_above_hull_meV_per_atom": 0, "magnetic_order": "none"}, "notes_on_the_results": {"notes": ["VASP then ran HSE06 on two of the defect's structures and on the perfect cell, with the atoms held. Those are the states that were stable in r²SCAN or might become so, with any other spin that lay lowest in PBEsol but that neither of the two could hold, and the hybrid hasn't tested any other charge. The valence-band top is the perfect cell's highest level, moved by r²SCAN's step from its k-point to the true top, and the gap of 3.6 eV is HSE06's by our DFT code. These values leave out spin–orbit coupling, which hardly changes the ground state's gap.", "As the Fermi level rises through the gap, the defect's charge goes from +1 to 0. (+1/0) is shallow: no deeper state of its electron was found, and a hydrogen-like model with a calculated band mass of 0.37 free-electron masses binds it by under 0.01 eV. No negative state was found to be stable in the gap.", "Counting from the valence-band top, the study from r²SCAN's energies, in the same gap, has (+1/0) shallow, under 0.01 eV from the conduction-band bottom by a hydrogen-like model.", "At a charge of +1, it has 12 O at 2.74 to 2.86 Å, where Ba had 12 O at 2.94 Å.", "In HSE06 some of the charge is in a band at a charge of 0, so that state is left out.", "Where La has a partly filled d or f shell, its levels are less sure, since its structures and spins come from semilocal functionals, and a hybrid too can misplace such a shell. At a charge of −1 the extra electrons spread widely from each of the search's usual starting structures that settled in PBEsol, whose conduction band lies too low. So four distorted starting structures were relaxed again at a k-point where that band lies 0.58 eV higher. None gave a settled structure with those electrons localised in the gap. A DX centre isn't ruled out.", "These further numbers aren't settled. A state at a charge of 0 isn't counted, since some of the charge is in a band. If it is counted, then by HSE06's own states, at +1 and 0, (+1/0) lies 0.33 eV inside the conduction band. The energy of so spread an electron depends on the cell. At its one k-point, the perfect crystal's lowest empty level lies 0.47 eV above the conduction-band bottom, and the electron gains up to 0.11 eV by exchange with itself.", "A shallow level's depth isn't the hybrid's own, since the model takes its mass and permittivity from the study in r²SCAN. HSE06 often makes so wide a gap too narrow, by a few tenths of an eV or, in the widest, by over 2 eV, so levels may lie further from one edge or both than is given, and one just inside the true gap may be missed."], "on_the_method": {"known_error": "Twenty donors' levels were 0.13 eV from measured ones on average, but the eight deeper than 0.1 eV were 0.3 off and the worst 1.2."}}, "run_times": {"this_property": ["Our DFT code, r²SCAN single point (20 atoms, 32 k-points): 13 s on 4 vCPUs (Intel Xeon).", "Our DFT code, HSE06 single point (20 atoms, 32 k-points): 36 s on 16 vCPUs (Intel Xeon).", "Our DFT code, r²SCAN single point with band energies (20 atoms, 4×4×4 k-mesh, bands at 4 k-points): 13 s on 4 vCPUs (Intel Xeon).", "Our DFT code, r²SCAN DFPT Γ-point phonons, permittivity and Born charges with their ground state (20 atoms, 4×4×4 k-mesh, further k-points of its own for the field's response): 60 s on 16 vCPUs (Intel Xeon).", "pydefect, finite-size charge corrections, 11 runs: 2 to 3 s each on 4 vCPUs, summing to 23 s.", "Its runs, timed or not, include those on the perfect crystal, and the semilocal search for the defect's structures."]}}